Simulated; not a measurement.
{"formula": "Pb2CuO(PO4)(SO4)", "space_group": "P2_1/m", "property": "relaxed structure and formation energy", "method": {"name": "r²SCAN", "program": "dft", "known_error": "On oxides and halides in our tests, it missed measured formation enthalpies by 0.07 eV per atom and volumes by 1% on average. Its competing phases and elements may have used any of our builds. Put on one zero, their energies agreed within 0.13 meV per atom in nine of ten, but about one magnetic run in fifty ended in another state."}, "notes": ["The values with spin–orbit coupling rest on a further run, with no atom moved. All the others leave it out. In our tests on four compounds of Pb, formation energies lay 0.12 eV per atom below measured enthalpies on average without the coupling, and 0.03 below with it.", "The hull is built from a list of measured and predicted phases of these elements, in the same method. Most of those were relaxed by a learned potential and then loosely by DFT, which in a few left the potential's cell as it was.", "In our tests the cohesive energies of 22 transition metals missed by 0.4 eV per atom on average, and a compound carries its elements' errors in proportion.", "Without spin–orbit coupling, which lowers free atoms of Tl, Pb, Bi and Po, the cohesive energy is too high.", "A label such as Pb1 counts that element's sites, in the structure's order.", "Our list of phases has no other structure of this formula, so none was compared.", "r²SCAN binds monovalent Cu in oxides too weakly against divalent Cu and the metal, by about 0.1 eV for each Cu atom in our test against measurement. So it makes Cu₂O unstable against CuO and Cu, though the real one is stable.", "r²SCAN puts Cu's and Ag's filled d levels too high, so such a compound's gap is typically 0.8 to 1.5 eV too narrow, and can close."], "structure": {"cell": {"a": 8.331, "b": 5.616, "c": 8.432, "beta": 111.32}, "sites": [["Pb", "2e", 0.2702, 0.25, 0.3775], ["Pb", "2e", 0.7079, 0.25, 0.239], ["Cu", "2a", 0, 0, 0], ["P", "2e", 0.9839, 0.25, 0.6704], ["S", "2e", 0.5489, 0.25, 0.8117], ["O", "2e", 0.1126, 0.25, 0.5826], ["O", "2e", 0.1421, 0.25, 0.0716], ["O", "2e", 0.4493, 0.25, 0.9242], ["O", "2e", 0.7353, 0.25, 0.9111], ["O", "2e", 0.7948, 0.25, 0.5505], ["O", "4f", 0.0145, 0.0197, 0.7841], ["O", "4f", 0.4979, 0.5344, 0.3013]], "relaxed_in": "r²SCAN", "before_relaxation": {"source": "a calculated one from the Materials Project", "space_group": "P2_1/m", "cell": {"a": 8.345, "b": 5.777, "c": 8.543, "beta": 111.54}, "sites": [["Pb", "2e", 0.2739, 0.25, 0.3747], ["Pb", "2e", 0.7125, 0.25, 0.2427], ["Cu", "2a", 0, 0, 0], ["P", "2e", 0.9714, 0.25, 0.6663], ["S", "2e", 0.5468, 0.25, 0.8239], ["O", "2e", 0.0944, 0.25, 0.5725], ["O", "2e", 0.1411, 0.25, 0.0718], ["O", "2e", 0.443, 0.25, 0.9309], ["O", "2e", 0.7337, 0.25, 0.9302], ["O", "2e", 0.7785, 0.25, 0.552], ["O", "4f", 0.0062, 0.0238, 0.7801], ["O", "4f", 0.4961, 0.5391, 0.2896]]}}, "values": {"formation_energy_eV_per_atom": -1.608, "energy_above_hull_meV_per_atom": 29, "cohesive_energy_eV_per_atom": 4.57, "band_gap_eV": 1.01, "gap_is_direct": true, "least_direct_gap_eV": 1.01, "density_g_per_cm3": 6.19, "volume_Å3_per_atom": 13.13, "magnetic_order": "none", "formation_energy_with_spin_orbit_eV_per_atom": -1.556, "band_gap_with_spin_orbit_eV": 1.02, "least_direct_gap_with_spin_orbit_eV": 1.02, "dimensions_of_bonding": 3, "is_polar": false, "nearest_neighbours_Å": {"S–O": 1.47, "P–O": 1.51, "Cu–O": 1.79, "Pb–O": 2.41}, "neighbours": {"Pb1": "10 O at 2.41 to 2.96 Å", "Pb2": "7 O at 2.46 to 2.86 Å [4 more O at 3.19 to 3.28 Å]", "Cu": "6 O (2 at 1.79, 2 at 1.87 and 2 at 2.49 Å) [CuO₄ square]", "P": "4 O (1 at 1.51, 1 at 1.53 and 2 at 1.57 Å)", "S": "4 O (2 at 1.47 and 2 at 1.50 Å)", "O1": "1 P at 1.51 Å and 1 Pb at 2.52 Å (P–O–Pb 168°)", "O2": "2 Cu at 1.79 Å (103° apart) and 1 Pb at 2.41 Å", "O3": "1 S at 1.47 Å and 1 Pb at 2.74 Å (S–O–Pb 101°)", "O4": "1 S at 1.47 Å, 2 Cu at 2.49 Å and 1 Pb at 2.86 Å", "O5": "1 P at 1.53 Å and 3 Pb (1 at 2.46 and 2 at 2.96 Å)", "O6": "1 P at 1.57 Å, 1 Cu at 1.87 Å (P–O–Cu 126°) and 2 Pb at 2.73 and 2.83 Å", "O7": "1 S at 1.50 Å and 3 Pb (1 at 2.56, 1 at 2.73 and 1 at 2.95 Å)"}, "shortest_distances_of_other_pairs_Å": {"Cu–Cu": 2.81, "Pb–Cu": 3.46}, "lowest_mixture_of_other_formulas": [{"formula": "PbSO4", "space_group": "Pnma", "share_of_atoms": 0.429, "formation_energy_eV_per_atom": -1.587}, {"formula": "Pb3Cu3(PO4)4", "space_group": "C2/c", "share_of_atoms": 0.309, "formation_energy_eV_per_atom": -1.876, "structure_is_from": "the Materials Project"}, {"formula": "Pb3(PO4)2", "space_group": "C2/c", "share_of_atoms": 0.155, "formation_energy_eV_per_atom": -2.068, "structure_is_from": "the Materials Project"}, {"formula": "Cu3O4", "space_group": "P2_1/c", "share_of_atoms": 0.083, "formation_energy_eV_per_atom": -0.668, "structure_is_by_analogy": true}, {"formula": "O2", "space_group": "C2/m", "share_of_atoms": 0.024, "formation_energy_eV_per_atom": -0.028, "structure_is_from": "the Materials Project"}], "energy_above_that_mixture_meV_per_atom": 29}, "notes_on_the_results": {"notes": ["DFT reaches this structure both by itself and after a learned potential has taken the relaxation's first steps. No distortion of lower symmetry was looked for, except any that an order of spins or orbitals brings, so the crystal may be unstable against one.", "Through its 10 O, Pb1 shares edges with 6 Pb, 2 Cu, 2 P and 1 S, and corners with 2 Pb, 1 P and 2 S. Through its 7 O, Pb2 shares edges with 4 Pb, 2 Cu and 1 S, and corners with 3 P and 2 S. Through its 6 O, Cu shares edges with 4 Pb and 2 Cu, and corners with 2 P and 2 S. Through its 4 O, P shares edges with 2 Pb, and corners with 4 Pb and 2 Cu. Through its 4 O, S shares edges with 2 Pb, and corners with 4 Pb and 2 Cu.", "The formation energy is relative to fcc Pb, fcc Cu, black P (measured enthalpies usually start from red P or else from white P, which lies higher), orthorhombic S₈ and O₂ molecules.", "The relaxed crystal is itself among the listed phases, one from the Materials Project, and the Materials Project or the COD lists a sample in its space group.", "No lower state came from starting with parallel or opposed spins.", "The band gap is direct, at the zone-boundary point k = (0.5, 0, 0). Here k is in the reciprocal axes of the conventional cell."]}, "run_times": {"relaxation_and_ground_state": ["The learned potential PET-MAD, first guess at the structure, which DFT may not use (28 atoms): 22 s on 4 vCPUs (Intel Xeon).", "r²SCAN single point, 3 runs (28 atoms, 24 k-points): from 6 s (light settings) to 16 s (spin-polarised) on 4 vCPUs (AMD EPYC), summing to 31 s.", "r²SCAN single point, 2 runs (28 atoms, 24 k-points, spin-polarised): 5 s (light settings) and 7 s on 16 vCPUs (AMD EPYC).", "r²SCAN relaxation, 4 runs (28 atoms): from 9 s (24 k-points, 3 steps) to 27 s (120 k-points, 2 steps) on 16 vCPUs, summing to 64 s.", "r²SCAN single point with band energies, 3 runs (28 atoms, 32 k-points): from 9 s (bands at 48 k-points) to 13 s (bands at 34 k-points) on 16 vCPUs, summing to 33 s.", "r²SCAN+SOC single point with band energies (28 atoms, 24 k-points, bands at 13 k-points): 20 s on 16 vCPUs (AMD EPYC).", "Together these used 38 vCPU-minutes."]}}